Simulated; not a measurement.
{"formula": "Sr2CuInO3S", "space_group": "P4/nmm", "property": "infrared spectrum", "method": {"name": "r²SCAN, from the harmonic vibrations at Γ and the Born charges", "program": "dft", "known_error": "In our tests of r²SCAN on 200 measured infrared and Raman lines of 41 crystals, half of the frequencies were within 1.6% and nine in ten within 7%, soft ones worst, but no intensity was compared with a measurement."}, "notes": ["By symmetry, the optical modes are 6A1g + 2B1g + 8Eg, seen in Raman spectra alone; 6A2u + 7Eu, seen in infrared spectra alone; and B2u, seen in neither.", "Only a few kinds of bond are examined in naming a mode's motion, so it may also stretch others.", "The lines are at their harmonic, transverse frequencies, and a negative one is imaginary. Stability away from Γ wasn't calculated. Intensities are areas, averaged over directions and for a mole of the formula as it's written. A relative one has the largest as 100, and is null where symmetry forbids the line. Brackets give the direction of the field that is absorbed. Only the main shares of the kinetic energy are given.", "The remaining notes are on the crystal's structure and ground state.", "r²SCAN puts Cu's and Ag's filled d levels too high, so such a compound's gap is typically 0.8 to 1.5 eV too narrow, and can close."], "caution": "Some of these results are doubtful; see the notes after them.", "structure": {"origin_choice": 2, "cell": {"a": 4.09, "c": 15.518}, "sites": [["Sr", "2c", 0.25, 0.25, 0.1767], ["Sr", "2c", 0.25, 0.25, 0.4132], ["Cu", "2a", 0.75, 0.25, 0], ["In", "2c", 0.25, 0.25, 0.6998], ["O", "2c", 0.25, 0.25, 0.5651], ["O", "4f", 0.75, 0.25, 0.276], ["S", "2c", 0.25, 0.25, 0.9158]], "relaxed_in": "r²SCAN", "starting_structure": "a calculated one from the Materials Cloud three-dimensional crystals database, as copied in the data set Massive Atomic Diversity"}, "values": {"infrared_active_lines": 13, "strongest_line_cm-1": null, "as_calculated_for_the_unstable_structure": {"strongest_line_cm-1": 263, "its_intensity_km_per_mol": 930, "total_intensity_km_per_mol": 4505, "highest_polar_longitudinal_frequency_cm-1": 686, "lines": [{"frequency_cm-1": -33, "symmetry": "Eu (⊥ c)", "relative_intensity": 57, "raman_active": false, "kinetic_energy": "Sr 53%, O 44%"}, {"frequency_cm-1": 30, "symmetry": "Eg", "relative_intensity": null, "raman_active": true, "kinetic_energy": "Sr 80%"}, {"frequency_cm-1": 43, "symmetry": "Eg", "relative_intensity": null, "raman_active": true, "kinetic_energy": "Cu 83%"}, {"frequency_cm-1": 55, "symmetry": "Eu (⊥ c)", "relative_intensity": 3, "raman_active": false, "kinetic_energy": "Cu 73%"}, {"frequency_cm-1": 60, "symmetry": "Eg", "relative_intensity": null, "raman_active": true, "kinetic_energy": "Sr 43%, In 31%, O 20%"}, {"frequency_cm-1": 78, "symmetry": "A2u (∥ c)", "relative_intensity": 7, "raman_active": false, "kinetic_energy": "Cu 46%, Sr 22%, S 18%"}, {"frequency_cm-1": 93, "symmetry": "B1g", "relative_intensity": null, "raman_active": true, "kinetic_energy": "Cu 100%"}, {"frequency_cm-1": 102, "symmetry": "A1g", "relative_intensity": null, "raman_active": true, "kinetic_energy": "In 53%, Sr 31%"}, {"frequency_cm-1": 104, "symmetry": "Eu (⊥ c)", "relative_intensity": 6, "raman_active": false, "kinetic_energy": "Sr 58%, O 34%"}, {"frequency_cm-1": 132, "symmetry": "A2u (∥ c)", "relative_intensity": 28, "raman_active": false, "kinetic_energy": "Cu 34%, S 28%, Sr 23%"}, {"frequency_cm-1": 135, "symmetry": "Eg", "relative_intensity": null, "raman_active": true, "kinetic_energy": "Sr 50%, In 32%, O 18%"}, {"frequency_cm-1": 145, "symmetry": "Eu (⊥ c)", "relative_intensity": 41, "raman_active": false, "kinetic_energy": "S 85%"}, {"frequency_cm-1": 150, "symmetry": "A1g", "relative_intensity": null, "raman_active": true, "kinetic_energy": "Sr 67%, In 29%"}, {"frequency_cm-1": 157, "symmetry": "Eu (⊥ c)", "relative_intensity": 2, "raman_active": false, "kinetic_energy": "In 44%, Sr 36%, O 20%"}, {"frequency_cm-1": 167, "symmetry": "A2u (∥ c)", "relative_intensity": 10, "raman_active": false, "kinetic_energy": "Sr 62%, In 32%"}, {"frequency_cm-1": 185, "symmetry": "B1g", "relative_intensity": null, "raman_active": true, "kinetic_energy": "O 100%"}, {"frequency_cm-1": 186, "symmetry": "B2u", "relative_intensity": null, "raman_active": false, "kinetic_energy": "O 100%"}, {"frequency_cm-1": 187, "symmetry": "Eg", "relative_intensity": null, "raman_active": true, "kinetic_energy": "O 68%, Sr 19%"}, {"frequency_cm-1": 191, "symmetry": "A2u (∥ c)", "relative_intensity": 5, "raman_active": false, "kinetic_energy": "Sr 46%, S 37%"}, {"frequency_cm-1": 199, "symmetry": "A1g", "relative_intensity": null, "raman_active": true, "kinetic_energy": "Sr 91%"}, {"frequency_cm-1": 219, "symmetry": "Eg", "relative_intensity": null, "raman_active": true, "kinetic_energy": "S 87%"}, {"frequency_cm-1": 263, "symmetry": "Eu (⊥ c)", "relative_intensity": 100, "raman_active": false, "kinetic_energy": "O 88%"}, {"frequency_cm-1": 263, "symmetry": "Eg", "relative_intensity": null, "raman_active": true, "kinetic_energy": "O 87%"}, {"frequency_cm-1": 265, "symmetry": "A1g", "relative_intensity": null, "raman_active": true, "kinetic_energy": "S 96%"}, {"frequency_cm-1": 317, "symmetry": "A2u (∥ c)", "relative_intensity": 67, "raman_active": false, "kinetic_energy": "O 77%"}, {"frequency_cm-1": 396, "symmetry": "A1g", "relative_intensity": null, "raman_active": true, "kinetic_energy": "O 88%"}, {"frequency_cm-1": 596, "symmetry": "A1g", "relative_intensity": null, "raman_active": true, "kinetic_energy": "O 94%", "motion": "stretches In–O"}, {"frequency_cm-1": 610, "symmetry": "A2u (∥ c)", "relative_intensity": 64, "raman_active": false, "kinetic_energy": "O 94%", "motion": "stretches In–O"}, {"frequency_cm-1": 655, "symmetry": "Eu (⊥ c)", "relative_intensity": 95, "raman_active": false, "kinetic_energy": "O 93%", "motion": "stretches In–O"}, {"frequency_cm-1": 656, "symmetry": "Eg", "relative_intensity": null, "raman_active": true, "kinetic_energy": "O 93%", "motion": "stretches In–O"}]}}, "ground_state": {"method": "r²SCAN", "program": "dft", "energy_above_hull_meV_per_atom": 68, "magnetic_order": "none"}, "notes_on_the_results": {"notes": ["The second strongest line, at 655 cm⁻¹, is 95% as strong as the strongest, so a small error could make them change places. No line or strength counts as a value, since the structure is unstable.", "The Born charges, as means over directions and each element's atoms, are 2.59 for Sr, 0.85 for Cu, 3.25 for In, −2.42 for O and −2.03 for S. A line's dipole needn't follow from the mean Born charges, since their principal values run from 2.29 to 3.34 for Sr, from 0.33 to 1.10 for Cu, from −3.50 to −1.94 for O and from −2.28 to −1.54 for S.", "An imaginary frequency means that in r²SCAN the crystal would distort along that vibration. Moving the atoms along the vibration at 33i cm⁻¹ would lower the space group to Aem2 or Pmn2_1, or further, depending on how its components are combined."]}, "run_times": {"this_property": ["r²SCAN DFPT Γ-point phonons, permittivity and Born charges with their ground state (16 atoms, 98 k-points, further k-points of its own for the field's response): 1.8 min on 16 vCPUs (AMD EPYC).", "r²SCAN DFPT Γ-point phonons with their ground state (16 atoms, 324 k-points): 2.3 min on 16 vCPUs (AMD EPYC).", "Together these used 65 vCPU-minutes."]}}